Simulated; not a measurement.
{"formula": "YMg5Au6", "space_group": "P2/m", "property": "Bader charges", "method": {"name": "r²SCAN, with Bader's analysis of the density", "program": "our DFT code", "known_error": "In our tests on over 100 crystals, our DFT code's and VASP's mean charges of an element differed by 0.01 e in the median, and by about 0.3 e at most, in perchlorates, where our DFT code's match a calculation with all the electrons."}, "notes": ["Sites are numbered by element in the order of the structure's list, and are given only where an element's atoms differ by 0.05 e or more.", "A Bader charge is not an oxidation state: in a salt it's usually smaller, and in an alloy it also counts how the atoms share the space.", "Our own script averages the atoms' charges, and gives any maximum of the density on a bond between two like atoms of a non-metal or metalloid to those atoms.", "Electrons between the atoms, as in an electride, count as an atom's unless the density has a maximum there.", "The values leave out spin–orbit coupling."], "structure": {"cell": {"a": 4.723, "b": 6.715, "c": 7.426, "beta": 108.32}, "sites": [["Y", "1a", 0, 0, 0], ["Mg", "1b", 0, 0.5, 0], ["Mg", "2m", 0.3281, 0, 0.6585], ["Mg", "2n", 0.3353, 0.5, 0.6745], ["Au", "2j", 0.5, 0.2641, 0], ["Au", "4o", 0.1742, 0.2621, 0.3434]], "relaxed_in": "r²SCAN", "starting_structure": "a calculated one from the Alexandria database"}, "values": {"mean_charges_e": {"Y": 1.76, "Mg": 1.61, "Au": -1.63}, "charges_of_unlike_sites_e": {"Au1": -1.69, "Au2": -1.6}, "mean_basin_volumes_Å3": {"Y": 14.2, "Mg": 5.9, "Au": 29.9}}, "ground_state": {"method": "r²SCAN", "program": "our DFT code", "energy_above_hull_meV_per_atom": 28, "magnetic_order": "none"}, "notes_on_the_results": {"notes": ["The remaining notes are on the crystal's structure and ground state.", "The crystal's structure is within 0.1 Å of space group Cmmm."]}, "run_times": {"this_property": ["Our DFT code, r²SCAN single point with Bader charges (12 atoms, 400 k-points): 15 s on 16 vCPUs (AMD EPYC)."]}}